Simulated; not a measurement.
{"formula": "Cu4Au3Zn2", "space_group": "P-1", "property": "electric field gradients and quadrupole couplings", "method": {"name": "r²SCAN", "program": "dft", "known_error": "These runs use's own PAW data, which differ from the ground state's."}, "notes": ["The gradients are for atoms at rest. Vzz is the tensor's principal value of largest size. A coupling is the size of eQVzz/h, for the isotope's tabulated quadrupole moment Q (Stone, IAEA, INDC(NDS)-0833, 2021). A site's number counts its element's sites in the structure's order.", "Spin–orbit coupling is left out, which can move the gradients at and beside Au. In our tests it moved some heavy elements' by next to nothing, and Bi's in Bi₂Se₃ by over half."], "caution": "Some of these results are doubtful; see the notes after them.", "values": {"sites": {"Cu1": {"Vzz_1e21_V_per_m2": 1.13, "asymmetry": 0.63, "isotope": "63Cu", "quadrupole_coupling_size_MHz": 6.03, "highest_NQR_line_MHz": 3.21}, "Cu2": {"Vzz_1e21_V_per_m2": 1.11, "asymmetry": 0.68, "isotope": "63Cu", "quadrupole_coupling_size_MHz": 5.88, "highest_NQR_line_MHz": 3.16}, "Au1": {"Vzz_1e21_V_per_m2": 9.33, "asymmetry": 0.4, "Vzz_axis": "at 34° to its shortest bond (to Zn)", "isotope": "197Au", "quadrupole_coupling_size_MHz": 123, "highest_NQR_line_MHz": 63.3}, "Au2": {"Vzz_1e21_V_per_m2": -6.88, "asymmetry": 0.34, "Vzz_axis": "at 86° to its shortest bond (to Zn)", "isotope": "197Au", "quadrupole_coupling_size_MHz": 91.0, "highest_NQR_line_MHz": 46.4}, "Zn": {"Vzz_1e21_V_per_m2": 2.1, "asymmetry": 0.27, "isotope": "67Zn", "quadrupole_coupling_size_MHz": 6.19, "highest_NQR_line_MHz": 1.83}}}, "structure": {"cell": {"a": 4.612, "b": 4.695, "c": 7.132, "alpha": 71.22, "beta": 73.76, "gamma": 60.97}, "sites": [["Cu", "2i", 0.1136, 0.7809, 0.6663], ["Cu", "2i", 0.3227, 0.3476, 1.0006], ["Au", "1a", 0, 0, 0], ["Au", "2i", 0.4566, 0.1284, 0.668], ["Zn", "2i", 0.2246, 0.5396, 0.3253]], "relaxed_in": "r²SCAN", "starting_structure": "a calculated one from the Alexandria database"}, "ground_state": {"method": "r²SCAN", "program": "dft", "energy_above_hull_meV_per_atom": 17, "magnetic_order": "none"}, "notes_on_the_results": {"notes": ["By Löwdin's projections in the DFT code, Au1's d orbitals hold 9.76 electrons, and dxy + dx²−y² − (dxz + dyz)/2 − dz² is −0.01, with z along the axis of Vzz; Au2's d orbitals hold 9.76 electrons, and dxy + dx²−y² − (dxz + dyz)/2 − dz² is 0.00, with z along the axis of Vzz. These counts move charge from anions to cations, so they compare only between sites with like neighbours, and to about 0.03 electron. A positive imbalance makes Vzz more positive, but uneven p orbitals, which aren't counted, often outweigh it.", "The gradient at Au1 and Au2 is less sure than the known error says. Those of linear gold(I) were 11 to 38% too small, and those of square-planar gold(III) up to 1.9 mm/s off, most of all where the measured one is near zero.", "At Cu1, Cu2 and Zn, a coarser mesh of k-points may change the gradient by up to a quarter, or by 0.04 × 10²¹ V/m² where it is small."]}, "run_times": {"this_property": ["r²SCAN single point with electric field gradients (9 atoms, 3,240 k-points): 2.1 min on 16 vCPUs (Intel Xeon).", "r²SCAN single point with electric field gradients on a coarser k-mesh as a check (9 atoms, 1,568 k-points): 89 s on 16 vCPUs (Intel Xeon).", "r²SCAN single point (9 atoms, 792 k-points): 36 s on 16 vCPUs (AMD EPYC).", "Together these used 67 vCPU-minutes."]}}